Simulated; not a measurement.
{"formula": "CoPtTe4", "space_group": "C2/m", "property": "optical response and colour of a metal", "method": {"name": "r²SCAN+rVV10", "program": "dft", "known_error": "In our tests on 21 metals, its reflectance near 633 nm missed the measured one by 4 percentage points in the median, but by 19 to 28 in copper, TiN and AuAl₂, and in an earlier test by 38 in VN."}, "notes": ["The spectrum is that of independent particles, without local fields or spin–orbit coupling. The free electrons' damping isn't calculated, but taken as 0.1 eV. The transitions between bands are smeared by 0.1 eV, and their lifetimes, which would smooth peaks and dips, are left out.", "A reflectance is a flat surface's at normal incidence, and the colour is that of its mirror reflection in daylight. They and ε are means over polarisations. The film is free-standing and has that mean ε, and the sunlight is AM1.5G. The sphere is far smaller than the wavelength, and a value for a range is a mean over photon energy.", "Local fields would change ε most for light polarised perpendicular to its layers.", "The lowest plasmon is taken as the first energy at which ε₁ rises through zero with an ε₂ under 2, or under 5 if that zero is sharp. The strongest peak of energy loss can lie far higher. Over 8 eV ε₁ often grazes zero, so the plasmon can be many eV wide, and another zero could have counted. Its energy hasn't been tested against measurement."], "structure": {"cell": {"a": 12.658, "b": 3.914, "c": 6.809, "beta": 122.32}, "sites": [["Co", "2a", 0, 0, 0], ["Pt", "2d", 0, 0.5, 0.5], ["Te", "4i", 0.1242, 0, 0.8054], ["Te", "4i", 0.3778, 0, 0.7248]], "relaxed_in": "r²SCAN+rVV10", "starting_structure": "a calculated one, made by putting other elements into a structure from the Materials Project or the Crystallography Open Database and relaxing it with the learned potential PET-OMat"}, "values": {"unscreened_plasma_energy_of_free_electrons_eV": 4.03, "least_unscreened_plasma_energy_over_polarisations_eV": 3.13, "polarisation_of_plasmon_and_onset": "in the direction in which the crystal conducts best", "lowest_plasmon_eV": 18.98, "interband_onset_eV": null, "reflectance_percent": {"450 nm": 54, "550 nm": 59, "633 nm": 56, "650 nm": 56}, "permittivity_at_633_nm": {"ε1": 1.6, "ε2": 23}, "interband_ε2": {"0.5 eV": 20, "0.75 eV": 24, "1 eV": 27, "1.25 eV": 29, "1.5 eV": 29, "2 eV": 23, "3 eV": 12, "5 eV": 6.8}, "colour_CIELAB": {"L*": 81, "a*": -3, "b*": 3, "C*": 4}, "sunlight_absorbed_by_an_opaque_piece_percent": 43, "daylight_through_a_10_nm_film_percent": 20, "width_of_hyperbolic_range_eV": 0.0, "absorption_of_a_small_sphere_in_water_um2_per_um3": {"400 to 700 nm": 15, "700 to 1350 nm": 4.4}, "mean_interband_ε2_from_800_to_2500_nm": 26}, "ground_state": {"method": "r²SCAN+rVV10", "program": "dft", "energy_above_hull_meV_per_atom": 9, "magnetic_order": "none"}, "notes_on_the_results": {"notes": ["The free electrons' plasma energy is 4.03 eV (4.5 along b, 4.3 at 3° from c and 3.1 nearly perpendicular to the bc plane). The plasmon is given for light polarised in the direction in which the crystal conducts best. That polarisation's ε₁ first rises through zero at 0.86 eV, but with an ε₂ of 32 that is too damped to count as a plasmon. The lowest zero that is sharp, or has little loss, is the plasmon at 18.98 eV.", "Up to 8 eV, the mean ε₂ of the transitions between bands has a local peak of 30 at 1.4 eV. For light polarised in the direction in which the crystal conducts best, the ε₂ of the transitions between bands is already over 1 at 0.3 eV, the lowest energy that is looked at, so no onset is given. A clear window, in which it stays under 1 just above the plasmon, is looked for only where the plasmon lies under 5 eV.", "At 633 nm, by axis, ε is −2.9 + 25i at 10° from c, −2.1 + 25i along b and 9.7 + 20i nearly perpendicular to the bc plane. Depending on the polarisation, the reflectance runs from 49 to 59%, a contrast of 10 points.", "The absorption of a small sphere of it in water has no strong, clear peak between 0.5 and 5 eV, but rises to 70 μm² per μm³ by 5 eV. The sphere's plasmon needs ε₁ near −3.5 and a small ε₂.", "From 5.69 eV to 7.24 eV, ε₁ is negative for one polarisation and positive for another, and that is the widest of several such stretches. But to count as hyperbolic it has to be larger in size than ε₂ in both, and no such range is 0.05 eV wide. Within that stretch it comes nearest at 6.64 eV, where ε is −0.92 + 4.3i nearly perpendicular to the bc plane and 0.60 + 5.5i along b."]}, "run_times": {"this_property": ["r²SCAN+rVV10 single point with independent-particle optics (6 atoms, 432 k-points, 101 bands, k·p interpolation between the k-points): 2.2 min on 4 vCPUs (AMD EPYC)."]}}